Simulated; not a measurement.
{"formula": "YRh2Ge2", "space_group": "I4/mmm", "property": "shifts of the vibrations at Γ with pressure", "method": {"name": "harmonic modes at Γ, from force constants by perturbation theory in r²SCAN, in cells with 2% less and more volume, with the shape and atoms relaxed", "program": "The DFT code, with our own scripts for the modes and their slopes", "known_error": "In our only test on a metal, Sb, the slope was nearly twice the measured one, while in 14 insulators without moments, half of 62 measured slopes, all under 10 cm⁻¹ per GPa, were met within 0.4."}, "notes": ["A Grüneisen parameter is −d ln ν/d ln V, and a slope is that times the frequency over the bulk modulus, both at zero pressure and 0 K.", "In our tests, two codes' Grüneisen parameters differed by up to 0.15 for lines above 170 cm⁻¹, and mostly by up to 0.4 for those from 90 to 150, and none under 90 was compared. For a line near 90 cm⁻¹ that pressure softens fast, they were −5.9 and −4.4.", "In our tests on 20 non-magnetic metals in r²SCAN, 1.5 times the k-points along each axis changed the highest line's Grüneisen parameter by 3% or less in 18, and by 10 and 14% in the other two.", "The k-points can move a metal's low modes far: in our tests a denser mesh raised one by half in one metal, and made a large imaginary one real in another."], "caution": "Some of these results are doubtful; see the notes after them.", "values": {"highest_mode_slope_cm-1_per_GPa": 4.7, "highest_mode_gruneisen_parameter": 2.51, "least_gruneisen_parameter_of_modes_from_50_cm-1": 1.3, "modes": [{"frequency_cm-1": 120, "symmetry": "Eu", "allowed_in": "infrared", "gruneisen_parameter": 3.0, "slope_cm-1_per_GPa": 2.5, "kinetic_energy_and_motion": "Y 77%, Rh 21%"}, {"frequency_cm-1": 130, "symmetry": "A2u", "allowed_in": "infrared", "gruneisen_parameter": 2.8, "slope_cm-1_per_GPa": 2.5, "kinetic_energy_and_motion": "Y 80%"}, {"frequency_cm-1": 133, "symmetry": "B1g", "allowed_in": "Raman", "gruneisen_parameter": 2.0, "slope_cm-1_per_GPa": 1.8, "kinetic_energy_and_motion": "Rh 100%"}, {"frequency_cm-1": 147, "symmetry": "Eg", "allowed_in": "Raman", "gruneisen_parameter": 1.3, "slope_cm-1_per_GPa": 1.3, "kinetic_energy_and_motion": "Ge 65%, Rh 35%"}, {"frequency_cm-1": 227, "symmetry": "A2u", "allowed_in": "infrared", "gruneisen_parameter": 1.61, "slope_cm-1_per_GPa": 2.5, "kinetic_energy_and_motion": "Ge 61%, Rh 39%; stretches Rh–Ge"}, {"frequency_cm-1": 239, "symmetry": "Eu", "allowed_in": "infrared", "gruneisen_parameter": 1.59, "slope_cm-1_per_GPa": 2.6, "kinetic_energy_and_motion": "Ge 65%, Rh 32%; stretches Rh–Ge"}, {"frequency_cm-1": 264, "symmetry": "Eg", "allowed_in": "Raman", "gruneisen_parameter": 1.78, "slope_cm-1_per_GPa": 3.3, "kinetic_energy_and_motion": "Rh 65%, Ge 35%; stretches Rh–Ge"}, {"frequency_cm-1": 271, "symmetry": "A1g", "allowed_in": "Raman", "gruneisen_parameter": 2.51, "slope_cm-1_per_GPa": 4.7, "kinetic_energy_and_motion": "Ge 100%; stretches Ge–Ge and Rh–Ge"}], "bulk_modulus_GPa": 144, "percent_change_of_axes_for_1_percent_of_volume": {"a": 0.34, "c": 0.33}}, "structure": {"cell": {"a": 4.109, "c": 10.304}, "sites": [["Y", "2a", 0, 0, 0], ["Rh", "4d", 0, 0.5, 0.25], ["Ge", "4e", 0, 0, 0.3779]], "relaxed_in": "r²SCAN", "starting_structure": "a measured one from the Crystallography Open Database"}, "ground_state": {"method": "r²SCAN", "program": "dft", "energy_above_hull_meV_per_atom": 0, "magnetic_order": "none"}, "notes_on_the_results": {"notes": ["If it's really a metal, free electrons largely hide the infrared lines.", "A separate calculation of its harmonic spectrum, by frozen waves, found no imaginary mode at its own wavevectors."]}, "run_times": {"this_property": ["r²SCAN relaxation in a fixed cell, 5 runs (5 atoms, 972 k-points): from 17 s (2 steps) to 23 s (3 steps) on 4 vCPUs (AMD EPYC), summing to 1.7 min.", "r²SCAN DFPT Γ-point phonons with their ground state, 3 runs (5 atoms, 972 k-points): 96 s to 2.2 min each on 16 vCPUs (AMD EPYC), summing to 6.0 min.", "Together these used 1.7 vCPU-hours."]}}